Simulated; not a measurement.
{"formula": "Rb3TbSc2Se6", "space_group": "C2/m", "property": "Bader charges", "method": {"name": "r²SCAN+rVV10, with Bader's analysis of the density", "program": "our DFT code", "known_error": "In our tests on ten compounds of lanthanides with 4f in the core, our DFT code's charge on the lanthanide was 0.03 to 0.08 e higher than VASP's, and no other element's differed by more."}, "notes": ["A Bader charge is not an oxidation state: in a salt it's usually smaller, and in an alloy it also counts how the atoms share the space.", "Our own script averages the atoms' charges, and gives any maximum of the density on a bond between two like atoms of a non-metal or metalloid to those atoms.", "The remaining notes are on the crystal's structure and ground state.", "Tb is calculated as trivalent, with its 4f electrons held in the core, so their moment and levels are left out. Its PAW file is pslibrary's, regenerated with an added f projector that was set by agreement with VASP.", "The gap in r²SCAN+rVV10 is typically 20 to 30% too narrow, by our tests."], "values": {"mean_charges_e": {"Rb": 0.78, "Tb": 1.89, "Sc": 1.83, "Se": -1.32}, "mean_basin_volumes_Å3": {"Rb": 27.4, "Tb": 16.9, "Sc": 11.1, "Se": 36.1}}, "structure": {"cell": {"a": 7.047, "b": 12.203, "c": 8.209, "beta": 106.65}, "sites": [["Rb", "2a", 0, 0, 0], ["Rb", "4g", 0, 0.3368, 0], ["Tb", "2d", 0, 0.5, 0.5], ["Sc", "4h", 0, 0.167, 0.5], ["Se", "4i", 0.2174, 0, 0.6902], ["Se", "8j", 0.2369, 0.327, 0.6917]], "relaxed_in": "r²SCAN+rVV10", "starting_structure": "a calculated one from the Alexandria database"}, "ground_state": {"method": "r²SCAN+rVV10", "program": "our DFT code", "energy_above_hull_meV_per_atom": 7, "magnetic_order_without_4f_moments": "none"}, "run_times": {"this_property": ["Our DFT code, r²SCAN+rVV10 single point with Bader charges (12 atoms, 108 k-points): 15 s on 16 vCPUs (Intel Xeon)."]}}